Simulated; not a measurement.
{"formula": "BiCoO(PO4)", "space_group": "P2_1/c", "property": "effective masses", "method": {"name": "r²SCAN+U without spin–orbit coupling or phonons, as the bare bands' conductivity masses, averaged over each edge's carriers at 300 K", "program": "The DFT code and BoltzTraP2 26.3.1"}, "notes": ["A carrier's mass is the harmonic mean over directions.", "The distance to the next band is the least at one k-point, among the states within 0.1 eV of the edge.", "Spin–orbit coupling on its heavy atoms can change the masses markedly.", "The moments are held in their order, which a real crystal may have lost at 300 K. Another order, even of nearly the same energy, can halve or double a heavy mass.", "Values are capped at 50 mₑ. A heavier mass is only rough, and the interpolation's noise can make it far too light.", "These masses can depend strongly on the U, and with the same U two codes differed by a quarter in one of our tests. Real carriers in such a crystal may hop as small polarons, which are left out.", "The remaining notes are on the crystal's structure and ground state.", "In our tests on oxides, the gap in r²SCAN with a U missed measured ones by 0.5 eV on average, and was about as often too wide as too narrow.", "With spin–orbit coupling a gap in r²SCAN+U is usually too narrow, so it needn't be nearer the real one than the gap without.", "r²SCAN+U can choose the wrong magnetic order, or give one to a crystal that really has none."], "caution": "Some of these results are doubtful; see the notes after them.", "values": {"electron_mass_mₑ": 46, "electron_masses_by_direction_mₑ": {"at 7° from c": 30, "at 7° from the normal to the bc plane": "over 50", "along b": "over 50"}, "electron_density_of_states_mass_mₑ": 21, "effective_density_of_conduction_states_at_300_K_per_cm3": 2.4e+21, "distance_to_the_next_conduction_band_of_its_spin_eV": 0.0, "hole_mass_mₑ": 13, "hole_masses_by_direction_mₑ": {"at 2° from the normal to the bc plane": 9.6, "along b": 13, "at 2° from c": 17}, "hole_density_of_states_mass_mₑ": 13, "effective_density_of_valence_states_at_300_K_per_cm3": 1.1e+21, "distance_to_the_next_valence_band_of_its_spin_eV": 0.0}, "structure": {"cell": {"a": 5.235, "b": 11.307, "c": 7.555, "beta": 113.29}, "sites": [["Bi", "4e", 0.075, 0.0992, 0.1902], ["Co", "4e", 0.4417, 0.0838, 0.817], ["P", "4e", 0.1892, 0.6513, 0.9765], ["O", "4e", 0.1287, 0.1723, 0.6114], ["O", "4e", 0.2388, 0.0222, 0.9843], ["O", "4e", 0.2706, 0.5821, 0.1666], ["O", "4e", 0.283, 0.5811, 0.8375], ["O", "4e", 0.3184, 0.7238, 0.5105]], "relaxed_in": "r²SCAN+U (U = 2.3 eV on Co)", "starting_structure": "a measured one from the Crystallography Open Database"}, "ground_state": {"method": "r²SCAN+U", "program": "dft", "energy_above_hull_meV_per_atom": 0, "magnetic_order": "antiferromagnetic"}, "notes_on_the_results": {"notes": ["Electrons: 29.6 mₑ at 7° from c, 52 at 7° from the normal to the bc plane and 80 along b, with a harmonic mean of 45.8. Their density-of-states mass, with all bands and valleys, is 21.1 mₑ. At the edge's own wavevector, the next band of its spin lies 0.01 eV higher. Among the states within 0.1 eV of the edge, that vertical distance falls to zero.", "The magnetic cell is twice as large as the crystal's primitive cell. That folds the bands, so the next band can be the same one, brought from another wavevector.", "The remaining notes are on the crystal's structure and ground state.", "The ground state's band edges weren't searched for again with spin–orbit coupling, so its gap with that may be too wide."], "on_the_method": {"known_error": "We have no test on magnets or on bands as narrow as its electrons' and holes', whose masses depend strongly on the functional and the U, and whose real carriers often hop as small polarons."}}, "run_times": {"this_property": ["r²SCAN+U single point with band energies, 8 runs (64 atoms, 48 k-points, spin-polarised): from 66 s (bands at 2 k-points) to 7.0 min (bands at 160 k-points) on 16 vCPUs (AMD EPYC), summing to 30 min.", "BoltzTraP2, band interpolation and Boltzmann transport (64 atoms, 40 bands, 169 irreducible k-points): 8 s on 4 vCPUs (Intel Xeon).", "Together these used 8.1 vCPU-hours."]}}